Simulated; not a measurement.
{"formula": "SrZnSbBr", "space_group": "R-3m", "property": "spin–orbit splittings at the band edges", "method": {"name": "r²SCAN with spin–orbit coupling", "program": "dft", "known_error": "In our tests on 11 semiconductors with no atom heavier than tellurium, r²SCAN's split-off energies were typically 5% under the measured ones (in Carrier and Wei, arXiv:cond-mat/0403409), while its gaps are usually too narrow, and its spin splittings have had only one test against measurement (Sakano et al., arXiv:1205.3005)."}, "notes": ["The bands, and so the gap, were made self-consistent with spin–orbit coupling, with no atom moved.", "The crystal has an inversion, which with time reversal keeps every level twofold, so no band's spins are split.", "Coordinates of k are in the reciprocal axes of the conventional cell.", "The remaining notes are on the crystal's structure and ground state.", "The ground state's two gaps alone don't show whether spin–orbit coupling has inverted the bands.", "With spin–orbit coupling a gap in r²SCAN+rVV10 is usually too narrow, unless the bands are inverted, so it needn't be nearer the real one than the gap without."], "caution": "Some of these results are doubtful; see the notes after them.", "structure": {"cell": {"a": 4.502, "c": 41.203}, "sites": [["Sr", "6c", 0, 0, 0.0936], ["Zn", "6c", 0, 0, 0.3086], ["Sb", "6c", 0, 0, 0.3761], ["Br", "6c", 0, 0, 0.2018]], "relaxed_in": "r²SCAN+rVV10", "starting_structure": "a calculated one from the Alexandria database"}, "values": {"r²SCAN_gap_without_the_coupling_eV": 0.31, "r²SCAN_gap_with_the_coupling_eV": 0.12, "valence_top_at": "Γ", "conduction_bottom_at": "zone-boundary point k = (0, 0, 1.5)", "valence_spin_splitting_meV": 0, "valence_spin_splitting_coefficient_α_eV_Å": 0, "conduction_spin_splitting_meV": 0, "conduction_spin_splitting_coefficient_α_eV_Å": 0}, "ground_state": {"method": "r²SCAN+rVV10", "program": "dft", "energy_above_hull_meV_per_atom": 28, "magnetic_order": "none"}, "notes_on_the_results": {"notes": ["In so narrow a gap the coupling may have inverted the bands, which this calculation doesn't check.", "Without the coupling, neither edge is a threefold level that lies clear of the other bands, so no split-off energy is given.", "The remaining notes are on the crystal's structure and ground state.", "In r²SCAN+rVV10, a gap as narrow as this crystal's is often half the real one, or less."]}, "run_times": {"this_property": ["r²SCAN single point, 2 runs (8 atoms): 6 s (49 k-points) and 8 s (169 k-points) on 4 vCPUs (Intel Xeon).", "r²SCAN single point with band energies, 4 runs (8 atoms, 98 k-points): from 9 s (bands at 6 k-points) to 20 s (bands at 80 k-points) on 4 vCPUs (Intel Xeon), summing to 50 s.", "r²SCAN+SOC single point with band energies (8 atoms, 100 k-points, with a search for the band edges over many further k-points): 16 s on 16 vCPUs (Intel Xeon).", "Together these used 8.5 vCPU-minutes."]}}